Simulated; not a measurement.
{"formula": "Hg2CdZnS4", "space_group": "I-42m", "property": "surface energy and band edges", "of": {"face": "(1 1 0)", "terminations": ["CdZnS2, with S at 1.92 Å beneath it as cut", "S, with 2 Hg at 0.12 Å beneath it as cut"]}, "method": {"name": "r²SCAN on a slab, with HSE06 for the band edges that are marked so", "program": "dft", "known_error": "In our tests on ten faces, ionisation energies were on average 0.4 eV off in HSE06 and 0.8 in r²SCAN, and up to 1.1 and 1.7 too low (MgO), and seven faces' affinities 0.3 and 0.4 eV off on average, and up to 0.9 and 1.2; the surface energy is untested."}, "notes": ["The band edges are the crystal's own, and leave out the face's states in the gap, which either side may hold.", "The cut breaks 4.2 Hg–S (2.56 Å), 2.1 Cd–S (2.55 Å) and 2.1 Zn–S (2.34 Å) bonds per nm², for the two new faces together.", "The slab's two sides differ, so its energy and stress are their means, and any pair of numbers is in the order of the terminations.", "The slab is bare and stoichiometric. A learned potential (PET-OMat) chose its cut and starting positions, from which r²SCAN relaxed it, with its middle held. A reconstruction may have been missed.", "The values leave out spin–orbit coupling."], "caution": "The crystal's structure or ground state is in some doubt; see the notes after the results.", "values": {"mean_surface_energy_J_per_m2": 0.36, "ionisation_energy_eV": [5.9, 6.15], "electron_affinity_eV": [5.14, 5.39], "ionisation_energy_hse06_eV": [6.27, 6.53], "electron_affinity_hse06_eV": [4.9, 5.16], "filled_surface_states_above_valence_top_eV": 0.13, "mean_tensile_surface_stress_averaged_over_directions_N_per_m": 0.2, "outer_atoms_move_out_from_slab_middle_A": [{"Cd": -0.46, "S": 0.19, "Zn": -0.49}, {"S": 0.1}]}, "structure": {"cell": {"a": 5.783, "c": 11.514}, "sites": [["Hg", "4d", 0, 0.5, 0.25], ["Cd", "2a", 0, 0, 0], ["Zn", "2b", 0, 0, 0.5], ["S", "8i", 0.2349, 0.2349, 0.3835]], "relaxed_in": "r²SCAN", "starting_structure": "a calculated one from the Alexandria database", "slab": {"atoms": 40, "thickness_A": 20.4, "surface_cell": {"a": 7.06, "b": 7.06, "gamma": 109.2}}}, "ground_state": {"method": "r²SCAN", "program": "dft", "energy_above_hull_meV_per_atom": 24, "magnetic_order": "none"}, "notes_on_the_results": {"notes": ["The remaining notes are on the crystal's structure and ground state.", "Without spin–orbit coupling, a narrow gap in r²SCAN of a compound of Sb, Te, Hg or Tl can be too wide as well as too narrow."]}, "run_times": {"this_property": ["The learned potential PET-OMat, first guess at the structure, which DFT may not use (8 atoms): 13 s on 4 vCPUs (AMD EPYC).", "The learned potential PET-OMat, screening and relaxations of candidate slabs, 3 runs (at most 128 atoms): from 48 s (1 face) to 4.4 min (13 faces) on 16 vCPUs (AMD EPYC), summing to 6.1 min.", "r²SCAN relaxation in a fixed cell, 6 runs (cell with vacuum): from 20 s (24 atoms, 16 k-points, 4 steps) to 59 s (40 atoms, 16 k-points, 6 steps) on 16 vCPUs (AMD EPYC), summing to 3.9 min.", "r²SCAN single point, 8 runs: from 18 s (8 atoms, 150 k-points) to 49 s (24 atoms, 16 k-points, cell with vacuum) on 4 vCPUs (AMD EPYC), summing to 3.9 min.", "r²SCAN single point, 5 runs (cell with vacuum): from 20 s (32 atoms, 25 k-points) to 83 s (64 atoms, 10 k-points) on 16 vCPUs (AMD EPYC), summing to 3.2 min.", "r²SCAN single point with band energies, 3 runs (cell with vacuum): from 26 s (32 atoms, 25 k-points, bands at 28 k-points) to 2.6 min (64 atoms, 10 k-points, bands at 18 k-points) on 16 vCPUs (AMD EPYC), summing to 3.9 min.", "r²SCAN single point with band energies, 2 runs (8 atoms, bands at 1 k-point): 9 s (75 k-points) and 10 s (5×5×5 k-mesh) on 4 vCPUs (AMD EPYC).", "HSE06 single point (8 atoms, 75 k-points): 18 s on 16 vCPUs (AMD EPYC).", "HSE06 single point, 3 runs (cell with vacuum): from 4.6 min (24 atoms, 9 k-points) to 31 min (40 atoms, 3 k-points) on 16 vCPUs (AMD EPYC), summing to 44 min.", "Together these used 17 vCPU-hours.", "These runs were for 3 cuts of its faces together."]}}